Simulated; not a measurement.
{"formula": "Ni4GeSi3", "space_group": "P2_1/m", "property": "pair of antisites", "of": {"defect": "Ge and Si on each other's sites", "charge": 0}, "method": {"name": "r²SCAN supercell, relaxed in a fixed cell", "program": "dft", "known_error": "It wasn't checked against measurement; in seven tests a larger cell changed it by up to 0.34 eV, and may change it by more where the two atoms aren't neighbours or leave their sites."}, "notes": ["Two nearby atoms of unlike elements, from among Ge, Ni and Si, were exchanged in a supercell of 96 atoms that repeats every 10.4 Å, and all atoms were relaxed in the fixed cell.", "An element's sites are numbered in the order in which the structure lists them."], "values": {"energy_to_exchange_two_nearby_atoms_eV": -0.03}, "structure": {"cell": {"a": 5.175, "b": 3.358, "c": 11.275, "beta": 90.07}, "sites": [["Ni", "2e", 0.0057, 0.25, 0.0925], ["Ni", "2e", 0.0125, 0.25, 0.592], ["Ni", "2e", 0.4964, 0.25, 0.6533], ["Ni", "2e", 0.5126, 0.25, 0.1521], ["Ge", "2e", 0.1838, 0.25, 0.2921], ["Si", "2e", 0.183, 0.25, 0.7939], ["Si", "2e", 0.6801, 0.25, 0.9586], ["Si", "2e", 0.6818, 0.25, 0.4604]], "relaxed_in": "r²SCAN", "starting_structure": "an ordered model of a disordered alloy, made by putting other elements into a structure from the Materials Project or the Crystallography Open Database and relaxing it with the learned potential PET-OMat"}, "ground_state": {"method": "r²SCAN", "program": "dft", "energy_above_hull_meV_per_atom": 23, "magnetic_order": "none"}, "notes_on_the_results": {"notes": ["The cheapest pair is Ge–Si1 (2.71 Å), whose exchange takes −0.03 eV. Since that is below zero, the crystal is lower with some atoms exchanged than in this order.", "The mean distance to the atoms that were nearest to each site goes from 2.39 to 2.35 Å with Si on Ge's site (6 Ni) and from 2.35 to 2.40 Å with Ge on Si1's site (6 Ni).", "A learned potential (PET-OMat) gave DFT its first guesses, and found no other low minimum by pushing the atoms around this pair, leaving aside any in which it goes back. Also relaxed: Ge–Si2 (3.36 Å), 0.04 eV higher; Ge–Si3 (3.33 Å), 0.06 eV higher; Ge–Si3 (3.22 Å), 0.07 eV higher; Ge–Si3 (3.20 Å), 0.07 eV higher. Further pairs were relaxed only with that potential, which puts Ni3–Si1 (2.27 Å), Ni1–Si2 (2.26 Å), Ni2–Si3 (2.26 Å) and 17 more higher, though it can misrank them."]}, "run_times": {"this_property": ["The learned potential PET-OMat, relaxations of a supercell with an antisite pair (96 atoms, 25 defect positions): 69 s on 16 vCPUs (AMD EPYC).", "r²SCAN relaxation in a fixed cell, 6 runs (96 atoms, 3×3×3 k-mesh): from 2.2 min (3 steps) to 4.3 min (4 steps) on 16 vCPUs (AMD EPYC), summing to 20 min.", "r²SCAN single point, 16 runs: from 26 s (16 atoms, 864 k-points) to 11 min (96 atoms, 144 k-points) on 16 vCPUs (AMD EPYC), summing to 99 min.", "r²SCAN single point (16 atoms, 162 k-points): 23 s on 4 vCPUs (AMD EPYC).", "Together these used 32 vCPU-hours.", "Its runs, timed or not, include those on the perfect crystal."]}}